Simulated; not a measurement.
{"material": "amorphous Ta₀.₉Al₀.₁O₂.₄ on SiGe", "family": "amorphous insulators on silicon, germanium and other cubic channels", "design": {"channel": "SiGe", "host": "Ta", "guest": "Al", "share": 0.1, "nitrogen": 0}, "what": "one periodic stack of amorphous Ta₀.₉Al₀.₁O₂.₄ and SiGe(001), with two interfaces", "formula": "Al3Ta31Ge44O98Si44", "method": "A stack is periodic, with two abrupt interfaces on SiGe(001), and has no native oxide, interlayer, hydrogen or fixed charge. The insulator has just enough extra anions to take the electrons of the faces' cut bonds. The channel is an unstrained, ordered cell of eight atoms, and not a random alloy. The insulator was melted and quenched between the faces by the learned potential PET-MAD, with every mass set to 25 u, under restraints that keep the channel whole, its back bonds free of anions, the anions apart and the film unpolarised. Then r²SCAN relaxed it for up to about eight steps at one k-point, with the channel's inner planes held, and lined up the two sides by the potentials at their atoms. The insulator's edges are medians over 6 cells of the glass alone, which PET-MAD quenched and r²SCAN relaxed. They are from PBE0 with 1/ε∞ of exact exchange, in one snapshot of PET-MAD's zero-point and 300 K vibrations. The channel's edges are HSE06's at r²SCAN's lattice, with the valence edge raised as spin–orbit coupling raises r²SCAN's. The code is our DFT code, but for the channel's lattice and spin–orbit shift and the glass's ε∞, which are VASP's.", "check_against_measurements": {"summary": "This method failed its check, against internal photoemission from one group on 12 channels and photoemission from seven groups on silicon. Between channels, a change in the insulator's conduction edge over the channel's valence edge was 0.68 eV off (root mean square), where 0.5 was allowed and predicting no change gives 0.70. A change of insulator was 0.69 eV off for electrons, against 0.64, and 0.87 for holes, against 0.92. Without silica, both were about twice as far off as predicting no change. Against internal photoemission, the conduction edges of insulators other than silica lay 0.5 eV too low on silicon, on average, and 0.5 eV too high on germanium. Barriers for holes were 0.7 eV too high on average, and Al₂O₃'s and HfO₂'s on silicon 0.9 to 2.3 eV too high. Nine of the alloy channels weren't compared, SiGe among them. The channel's gap, which the barrier for electrons subtracts, is unchecked, as are the density, the permittivity and the bonds.", "properties": {}}, "caveats": ["The potential feels no long-range field, and it sets where the ions near the interface end up, and so the interface's dipole. Melting eight pairs again in r²SCAN moved their mean barriers by up to 0.7 eV, and the standard errors leave that out.", "A stack has a gap if r²SCAN gives it over 0.3 eV at its one k-point. The others are averaged in, and the mean is unsound if they are the majority.", "By our own rule, a cell is partly crystallised if its cations' strongest Bragg peak is over half a perfect crystal's. Glassy ones have 0.15 to 0.4 of it, and some lie between.", "The hybrid's gaps of these glasses can miss those of real films by about 2 eV either way. Silica's is 9.9 eV against a measured 8.9 (Afanas'ev and Stesmans, 2000)."], "this_stack": {"electron_barrier_ev": 0.415, "hole_barrier_ev": 4.451, "r2scan_gap_at_one_k_point_ev": 0.627}, "mean_of_all_stacks": {"electron_barrier_ev": 0.949, "hole_barrier_ev": 3.917, "percent_with_a_gap": 90.0}, "partly_crystallised": false, "strongest_bragg_peak_of_the_cations": 0.289, "mean_atom_of_the_channel_faces": {"bonds_to_insulator_anions": 2.188, "bonds_to_insulator_cations": 0.0, "bonds_along_the_face": 0.0, "share_with_under_four_bonds": 0.0}, "largest_force_left_ev_angstrom": 0.721, "quench_ps": 13.8, "structure_from_learned_potential": {"lattice_angstrom": [[11.106, 0.0, 0.0], [0.0, 11.106, 0.0], [0.0, 0.0, 31.975]], "sites_fractional": [["Si", 0.9665, 0.9845, 0.4355], ["Ge", 0.2747, 0.2704, 0.4304], ["Si", 0.0304, 0.4759, 0.4468], ["Ge", 0.2138, 0.7028, 0.4328], ["Si", 0.5339, 0.0285, 0.4388], ["Ge", 0.7292, 0.2473, 0.4275], ["Si", 0.4897, 0.4651, 0.4346], ["Ge", 0.7825, 0.7601, 0.4302], ["Si", 0.1219, 0.3782, 0.3886], ["Ge", 0.3861, 0.1169, 0.3926], ["Si", 0.1116, 0.8701, 0.3946], ["Ge", 0.3849, 0.618, 0.3938], ["Si", 0.6129, 0.3748, 0.3839], ["Ge", 0.8768, 0.1249, 0.3892], ["Si", 0.6246, 0.8757, 0.3948], ["Ge", 0.9005, 0.6129, 0.3893], ["Si", 0.0036, 0.2489, 0.3472], ["Ge", 0.2449, 0.9956, 0.3509], ["Si", 0.0034, 0.7511, 0.3459], ["Ge", 0.2503, 0.5031, 0.3473], ["Si", 0.4971, 0.243, 0.3451], ["Ge", 0.7437, 0.9994, 0.3477], ["Si", 0.5035, 0.7511, 0.3501], ["Ge", 0.7499, 0.5051, 0.3473], ["Si", 0.1223, 0.125, 0.3039], ["Ge", 0.3778, 0.375, 0.3039], ["Si", 0.1223, 0.625, 0.3039], ["Ge", 0.3778, 0.875, 0.3039], ["Si", 0.6223, 0.125, 0.3039], ["Ge", 0.8778, 0.375, 0.3039], ["Si", 0.6223, 0.625, 0.3039], ["Ge", 0.8778, 0.875, 0.3039], ["Si", 0.0027, 0.0, 0.2605], ["Ge", 0.2472, 0.25, 0.2605], ["Si", 0.0027, 0.5, 0.2605], ["Ge", 0.2472, 0.75, 0.2605], ["Si", 0.5027, 0.0, 0.2605], ["Ge", 0.7472, 0.25, 0.2605], ["Si", 0.5027, 0.5, 0.2605], ["Ge", 0.7472, 0.75, 0.2605], ["Si", 0.1223, 0.375, 0.2171], ["Ge", 0.3778, 0.125, 0.2171], ["Si", 0.1223, 0.875, 0.2171], ["Ge", 0.3778, 0.625, 0.2171], ["Si", 0.6223, 0.375, 0.2171], ["Ge", 0.8778, 0.125, 0.2171], ["Si", 0.6223, 0.875, 0.2171], ["Ge", 0.8778, 0.625, 0.2171], ["Si", 0.0027, 0.25, 0.1737], ["Ge", 0.2472, 0.0, 0.1737], ["Si", 0.0027, 0.75, 0.1737], ["Ge", 0.2472, 0.5, 0.1737], ["Si", 0.5027, 0.25, 0.1737], ["Ge", 0.7472, 0.0, 0.1737], ["Si", 0.5027, 0.75, 0.1737], ["Ge", 0.7472, 0.5, 0.1737], ["Si", 0.1223, 0.125, 0.1303], ["Ge", 0.3778, 0.375, 0.1303], ["Si", 0.1223, 0.625, 0.1303], ["Ge", 0.3778, 0.875, 0.1303], ["Si", 0.6223, 0.125, 0.1303], ["Ge", 0.8778, 0.375, 0.1303], ["Si", 0.6223, 0.625, 0.1303], ["Ge", 0.8778, 0.875, 0.1303], ["Si", 0.0005, 0.0053, 0.0889], ["Ge", 0.2446, 0.2487, 0.0864], ["Si", 0.0034, 0.504, 0.0866], ["Ge", 0.2493, 0.7458, 0.0849], ["Si", 0.5068, 0.9961, 0.0859], ["Ge", 0.7458, 0.2468, 0.0871], ["Si", 0.4945, 0.5082, 0.0881], ["Ge", 0.7427, 0.7483, 0.083], ["Si", 0.1189, 0.3768, 0.0433], ["Ge", 0.3875, 0.1295, 0.0455], ["Si", 0.1173, 0.8816, 0.0461], ["Ge", 0.402, 0.6471, 0.0401], ["Si", 0.6075, 0.3728, 0.0483], ["Ge", 0.8957, 0.1421, 0.0449], ["Si", 0.6078, 0.8672, 0.0362], ["Ge", 0.8878, 0.6315, 0.0403], ["Si", 0.9707, 0.3109, 0.992], ["Ge", 0.2681, 0.9879, 0.0062], ["Si", 0.9789, 0.7982, 0.9984], ["Ge", 0.2743, 0.4959, 0.0065], ["Si", 0.4732, 0.279, 0.9998], ["Ge", 0.7683, 0.996, 0.0095], ["Si", 0.4807, 0.8283, 0.9705], ["Ge", 0.7542, 0.4781, 0.0102], ["O", 0.1474, 0.6884, 0.5697], ["O", 0.5879, 0.6907, 0.8207], ["O", 0.3845, 0.3744, 0.4504], ["Ta", 0.6751, 0.2869, 0.7683], ["O", 0.0, 0.9345, 0.6237], ["O", 0.6028, 0.6077, 0.5931], ["O", 0.392, 0.5516, 0.782], ["O", 0.9806, 0.2366, 0.6328], ["Ta", 0.1559, 0.1926, 0.9294], ["O", 0.1116, 0.0913, 0.5502], ["O", 0.1032, 0.8901, 0.8691], ["O", 0.8223, 0.6957, 0.7762], ["Ta", 0.5913, 0.0917, 0.9254], ["O", 0.4657, 0.0778, 0.8763], ["O", 0.1297, 0.6333, 0.8809], ["O", 0.006, 0.0786, 0.473], ["O", 0.3028, 0.552, 0.62], ["O", 0.2162, 0.5557, 0.9579], ["O", 0.4034, 0.8129, 0.8558], ["O", 0.7001, 0.5347, 0.9608], ["O", 0.811, 0.8989, 0.7964], ["O", 0.4134, 0.6519, 0.6933], ["O", 0.04, 0.3426, 0.4701], ["O", 0.3185, 0.3352, 0.8195], ["O", 0.0932, 0.1856, 0.7988], ["Ta", 0.9324, 0.8213, 0.7585], ["O", 0.4791, 0.0076, 0.7804], ["Ta", 0.5029, 0.6856, 0.8764], ["O", 0.4759, 0.7196, 0.9351], ["O", 0.2695, 0.3061, 0.5758], ["O", 0.6183, 0.4446, 0.6557], ["Ta", 0.4216, 0.972, 0.8351], ["O", 0.0489, 0.7875, 0.953], ["O", 0.06, 0.4834, 0.6106], ["O", 0.7713, 0.9929, 0.6432], ["O", 0.0037, 0.487, 0.7922], ["O", 0.5305, 0.3866, 0.57], ["O", 0.6979, 0.1289, 0.8803], ["Ta", 0.0279, 0.0846, 0.6012], ["Ta", 0.282, 0.709, 0.5379], ["O", 0.18, 0.1222, 0.6324], ["Ta", 0.4371, 0.0766, 0.7257], ["O", 0.5187, 0.2194, 0.9549], ["O", 0.3554, 0.849, 0.5566], ["Ta", 0.7553, 0.0363, 0.8341], ["O", 0.0562, 0.7005, 0.7527], ["O", 0.9129, 0.5276, 0.4715], ["O", 0.3014, 0.1591, 0.7455], ["Ta", 0.3955, 0.7957, 0.6644], ["O", 0.2664, 0.0142, 0.8228], ["Ta", 0.4884, 0.9606, 0.5427], ["O", 0.0103, 0.202, 0.9583], ["O", 0.585, 0.8265, 0.5429], ["Ta", 0.7497, 0.5091, 0.4883], ["O", 0.0274, 0.3986, 0.8715], ["Ta", 0.086, 0.025, 0.8306], ["O", 0.7772, 0.7927, 0.5985], ["O", 0.674, 0.6824, 0.8912], ["O", 0.414, 0.9103, 0.7067], ["Ta", 0.7473, 0.7473, 0.8278], ["O", 0.5777, 0.5007, 0.4728], ["O", 0.0019, 0.3076, 0.5491], ["Ta", 0.2195, 0.2728, 0.7786], ["O", 0.732, 0.6776, 0.4745], ["Ta", 0.9011, 0.432, 0.8348], ["O", 0.819, 0.5807, 0.8432], ["Ta", 0.1346, 0.6283, 0.6311], ["O", 0.1529, 0.574, 0.688], ["Al", 0.4321, 0.4462, 0.821], ["O", 0.4111, 0.3267, 0.6357], ["O", 0.2136, 0.3468, 0.9183], ["Ta", 0.7578, 0.529, 0.6867], ["Ta", 0.0596, 0.5369, 0.7365], ["O", 0.6989, 0.123, 0.7889], ["Ta", 0.7785, 0.5524, 0.9098], ["O", 0.7697, 0.297, 0.5905], ["O", 0.8748, 0.0961, 0.5766], ["O", 0.528, 0.9417, 0.9415], ["O", 0.7701, 0.6896, 0.6735], ["O", 0.0449, 0.9329, 0.7825], ["Ta", 0.1071, 0.4897, 0.9189], ["O", 0.4019, 0.1157, 0.6683], ["O", 0.6328, 0.1314, 0.4492], ["Ta", 0.369, 0.4368, 0.5851], ["O", 0.137, 0.5745, 0.4555], ["O", 0.6182, 0.0541, 0.5671], ["Ta", 0.4738, 0.5401, 0.7321], ["O", 0.131, 0.13, 0.8786], ["O", 0.9377, 0.6011, 0.9193], ["O", 0.8797, 0.7913, 0.8685], ["O", 0.8736, 0.8826, 0.4522], ["O", 0.3438, 0.8618, 0.9837], ["O", 0.7317, 0.3605, 0.7211], ["O", 0.8277, 0.341, 0.9932], ["Al", 0.5374, 0.3066, 0.6732], ["O", 0.993, 0.7124, 0.6413], ["O", 0.4473, 0.5314, 0.8673], ["O", 0.4512, 0.3878, 0.7131], ["O", 0.6365, 0.5734, 0.7303], ["O", 0.9211, 0.0593, 0.8442], ["Ta", 0.6686, 0.4545, 0.5947], ["O", 0.2439, 0.7824, 0.6431], ["Ta", 0.9393, 0.3646, 0.5996], ["O", 0.6499, 0.9046, 0.8481], ["O", 0.9168, 0.5059, 0.7098], ["O", 0.2427, 0.079, 0.9592], ["O", 0.7626, 0.3426, 0.4706], ["O", 0.8962, 0.8726, 0.7063], ["Ta", 0.7223, 0.1186, 0.6071], ["O", 0.37, 0.3746, 0.9872], ["O", 0.719, 0.0695, 0.9621], ["O", 0.3895, 0.0748, 0.5768], ["O", 0.7878, 0.4012, 0.8877], ["Ta", 0.0269, 0.7606, 0.8954], ["O", 0.5601, 0.378, 0.7967], ["O", 0.7693, 0.498, 0.5458], ["Ta", 0.0765, 0.2051, 0.5042], ["O", 0.5621, 0.1917, 0.7256], ["O", 0.36, 0.558, 0.5395], ["O", 0.2565, 0.7593, 0.4835], ["Al", 0.6271, 0.7602, 0.5902], ["O", 0.813, 0.3204, 0.8029], ["O", 0.0123, 0.4266, 0.9618], ["Ta", 0.8651, 0.8346, 0.645], ["O", 0.6214, 0.2006, 0.644], ["O", 0.1678, 0.3946, 0.7439], ["O", 0.8653, 0.8824, 0.9865], ["O", 0.8259, 0.483, 0.6303], ["O", 0.2302, 0.2064, 0.4809], ["O", 0.5159, 0.8203, 0.6257], ["Ta", 0.3292, 0.176, 0.6171], ["O", 0.4776, 0.9915, 0.4851]]}, "structure_after_r2scan": {"lattice_angstrom": [[11.106, 0.0, 0.0], [0.0, 11.106, 0.0], [0.0, 0.0, 31.975]], "sites_fractional": [["Si", 0.9771, 0.988, 0.4357], ["Ge", 0.2929, 0.262, 0.4308], ["Si", 0.0715, 0.4693, 0.4592], ["Ge", 0.2155, 0.7164, 0.4281], ["Si", 0.5375, 0.0237, 0.4386], ["Ge", 0.7294, 0.24, 0.4269], ["Si", 0.5009, 0.4618, 0.4359], ["Ge", 0.7997, 0.7595, 0.4324], ["Si", 0.1293, 0.3758, 0.3954], ["Ge", 0.3958, 0.1129, 0.3903], ["Si", 0.1104, 0.8743, 0.3906], ["Ge", 0.39, 0.618, 0.3962], ["Si", 0.6189, 0.3735, 0.384], ["Ge", 0.8794, 0.1237, 0.3899], ["Si", 0.6327, 0.869, 0.3974], ["Ge", 0.914, 0.6115, 0.3906], ["Si", 0.0062, 0.2527, 0.3491], ["Ge", 0.2479, 0.9975, 0.3491], ["Si", 0.0001, 0.7514, 0.3445], ["Ge", 0.2507, 0.5016, 0.3496], ["Si", 0.5009, 0.2458, 0.3442], ["Ge", 0.7448, 0.9975, 0.3483], ["Si", 0.5057, 0.7512, 0.3505], ["Ge", 0.7545, 0.5086, 0.3479], ["Si", 0.1223, 0.125, 0.3039], ["Ge", 0.3778, 0.375, 0.3039], ["Si", 0.1223, 0.625, 0.3039], ["Ge", 0.3778, 0.875, 0.3039], ["Si", 0.6223, 0.125, 0.3039], ["Ge", 0.8778, 0.375, 0.3039], ["Si", 0.6223, 0.625, 0.3039], ["Ge", 0.8778, 0.875, 0.3039], ["Si", 0.0027, 0.0, 0.2605], ["Ge", 0.2472, 0.25, 0.2605], ["Si", 0.0027, 0.5, 0.2605], ["Ge", 0.2472, 0.75, 0.2605], ["Si", 0.5027, 0.0, 0.2605], ["Ge", 0.7472, 0.25, 0.2605], ["Si", 0.5027, 0.5, 0.2605], ["Ge", 0.7472, 0.75, 0.2605], ["Si", 0.1223, 0.375, 0.2171], ["Ge", 0.3778, 0.125, 0.2171], ["Si", 0.1223, 0.875, 0.2171], ["Ge", 0.3778, 0.625, 0.2171], ["Si", 0.6223, 0.375, 0.2171], ["Ge", 0.8778, 0.125, 0.2171], ["Si", 0.6223, 0.875, 0.2171], ["Ge", 0.8778, 0.625, 0.2171], ["Si", 0.0027, 0.25, 0.1737], ["Ge", 0.2472, 0.0, 0.1737], ["Si", 0.0027, 0.75, 0.1737], ["Ge", 0.2472, 0.5, 0.1737], ["Si", 0.5027, 0.25, 0.1737], ["Ge", 0.7472, 0.0, 0.1737], ["Si", 0.5027, 0.75, 0.1737], ["Ge", 0.7472, 0.5, 0.1737], ["Si", 0.1223, 0.125, 0.1303], ["Ge", 0.3778, 0.375, 0.1303], ["Si", 0.1223, 0.625, 0.1303], ["Ge", 0.3778, 0.875, 0.1303], ["Si", 0.6223, 0.125, 0.1303], ["Ge", 0.8778, 0.375, 0.1303], ["Si", 0.6223, 0.625, 0.1303], ["Ge", 0.8778, 0.875, 0.1303], ["Si", 0.0005, 0.0053, 0.0887], ["Ge", 0.2446, 0.2489, 0.0865], ["Si", 0.0036, 0.5034, 0.0866], ["Ge", 0.2513, 0.7456, 0.0847], ["Si", 0.506, 0.996, 0.0857], ["Ge", 0.7454, 0.2478, 0.0875], ["Si", 0.4944, 0.5075, 0.0877], ["Ge", 0.7424, 0.748, 0.0826], ["Si", 0.1189, 0.3764, 0.043], ["Ge", 0.3878, 0.1299, 0.0448], ["Si", 0.1199, 0.8824, 0.0458], ["Ge", 0.404, 0.6474, 0.0384], ["Si", 0.6109, 0.3743, 0.0475], ["Ge", 0.8926, 0.1407, 0.0454], ["Si", 0.607, 0.8681, 0.035], ["Ge", 0.8897, 0.6317, 0.0396], ["Si", 0.9746, 0.2928, 0.9952], ["Ge", 0.2675, 0.9915, 0.0049], ["Si", 0.9811, 0.7982, 0.9993], ["Ge", 0.2742, 0.4939, 0.0078], ["Si", 0.4749, 0.2805, 0.0003], ["Ge", 0.7691, 0.9943, 0.01], ["Si", 0.4814, 0.834, 0.9706], ["Ge", 0.7603, 0.4769, 0.0093], ["O", 0.1289, 0.6835, 0.5607], ["O", 0.5939, 0.6941, 0.82], ["O", 0.3974, 0.3698, 0.4531], ["Ta", 0.6707, 0.2815, 0.7656], ["O", 0.9807, 0.9507, 0.6271], ["O", 0.6173, 0.5978, 0.5812], ["O", 0.3937, 0.5499, 0.7766], ["O", 0.9434, 0.2398, 0.6286], ["Ta", 0.1502, 0.1952, 0.9312], ["O", 0.1111, 0.0679, 0.5521], ["O", 0.1053, 0.8844, 0.8679], ["O", 0.83, 0.693, 0.7759], ["Ta", 0.5965, 0.0958, 0.9256], ["O", 0.479, 0.0783, 0.8713], ["O", 0.1361, 0.6299, 0.8803], ["O", 0.0289, 0.0863, 0.4712], ["O", 0.2756, 0.527, 0.6058], ["O", 0.2142, 0.5487, 0.9576], ["O", 0.4093, 0.8136, 0.855], ["O", 0.7081, 0.5313, 0.9588], ["O", 0.8133, 0.8955, 0.796], ["O", 0.4013, 0.6567, 0.6887], ["O", 0.1111, 0.3561, 0.4893], ["O", 0.3166, 0.3406, 0.8159], ["O", 0.0957, 0.1853, 0.7999], ["Ta", 0.9344, 0.8199, 0.7571], ["O", 0.4678, 0.9902, 0.7753], ["Ta", 0.5089, 0.686, 0.8759], ["O", 0.4834, 0.7256, 0.9344], ["O", 0.253, 0.2691, 0.5617], ["O", 0.5898, 0.4395, 0.6492], ["Ta", 0.4238, 0.9707, 0.833], ["O", 0.0509, 0.7846, 0.9536], ["O", 0.0301, 0.482, 0.6], ["O", 0.7448, 0.9829, 0.6426], ["O", 0.9934, 0.4861, 0.7853], ["O", 0.5095, 0.3881, 0.5614], ["O", 0.705, 0.1301, 0.88], ["Ta", 0.0028, 0.0937, 0.5977], ["Ta", 0.2516, 0.6896, 0.5223], ["O", 0.1557, 0.134, 0.6325], ["Ta", 0.43, 0.0736, 0.7233], ["O", 0.526, 0.2239, 0.9553], ["O", 0.3544, 0.8037, 0.547], ["Ta", 0.7557, 0.0362, 0.834], ["O", 0.0573, 0.6979, 0.7457], ["O", 0.9389, 0.506, 0.4762], ["O", 0.298, 0.1555, 0.746], ["Ta", 0.3873, 0.7928, 0.6552], ["O", 0.2676, 0.0177, 0.8245], ["Ta", 0.4697, 0.9377, 0.5399], ["O", 0.0118, 0.1752, 0.9644], ["O", 0.5876, 0.8242, 0.5371], ["Ta", 0.7708, 0.498, 0.489], ["O", 0.0347, 0.3999, 0.8646], ["Ta", 0.0879, 0.0231, 0.8318], ["O", 0.776, 0.792, 0.5954], ["O", 0.6795, 0.6763, 0.89], ["O", 0.4011, 0.9221, 0.6929], ["Ta", 0.7543, 0.746, 0.8279], ["O", 0.5973, 0.4965, 0.4726], ["O", 0.9923, 0.2647, 0.5498], ["Ta", 0.2157, 0.2751, 0.7764], ["O", 0.7622, 0.6669, 0.4772], ["Ta", 0.9027, 0.428, 0.8308], ["O", 0.8259, 0.5779, 0.8421], ["Ta", 0.1182, 0.6216, 0.621], ["O", 0.1366, 0.5611, 0.6776], ["Al", 0.4324, 0.4493, 0.8175], ["O", 0.383, 0.32, 0.6221], ["O", 0.223, 0.3402, 0.9122], ["Ta", 0.747, 0.5202, 0.6827], ["Ta", 0.0534, 0.5348, 0.7299], ["O", 0.6931, 0.1181, 0.7887], ["Ta", 0.7878, 0.5467, 0.9083], ["O", 0.7421, 0.2816, 0.5841], ["O", 0.8489, 0.0775, 0.5745], ["O", 0.524, 0.9506, 0.9414], ["O", 0.7609, 0.682, 0.6695], ["O", 0.0473, 0.9284, 0.783], ["Ta", 0.1172, 0.4783, 0.9166], ["O", 0.39, 0.1476, 0.6674], ["O", 0.6326, 0.1284, 0.4517], ["Ta", 0.3407, 0.4175, 0.5691], ["O", 0.1581, 0.5912, 0.4672], ["O", 0.5879, 0.0445, 0.5676], ["Ta", 0.4588, 0.5334, 0.7242], ["O", 0.1177, 0.1208, 0.8825], ["O", 0.9469, 0.5911, 0.9204], ["O", 0.8844, 0.7843, 0.8697], ["O", 0.8869, 0.8862, 0.4548], ["O", 0.3422, 0.865, 0.9817], ["O", 0.7244, 0.3589, 0.7185], ["O", 0.8378, 0.3449, 0.9915], ["Al", 0.4937, 0.2962, 0.663], ["O", 0.9871, 0.7181, 0.6352], ["O", 0.4497, 0.5339, 0.8639], ["O", 0.4313, 0.3787, 0.7064], ["O", 0.6198, 0.5663, 0.7244], ["O", 0.9216, 0.056, 0.8427], ["Ta", 0.6477, 0.4383, 0.5914], ["O", 0.2389, 0.7628, 0.6334], ["Ta", 0.9126, 0.3608, 0.589], ["O", 0.6579, 0.9013, 0.8497], ["O", 0.9057, 0.5077, 0.7057], ["O", 0.2514, 0.0892, 0.958], ["O", 0.7772, 0.3362, 0.4686], ["O", 0.886, 0.868, 0.7055], ["Ta", 0.6985, 0.1071, 0.6051], ["O", 0.3687, 0.3721, 0.9871], ["O", 0.7229, 0.0668, 0.961], ["O", 0.3629, 0.0292, 0.5825], ["O", 0.7958, 0.3968, 0.8851], ["Ta", 0.0336, 0.754, 0.8962], ["O", 0.5576, 0.3741, 0.7936], ["O", 0.7903, 0.4674, 0.5477], ["Ta", 0.1163, 0.189, 0.5078], ["O", 0.5577, 0.1789, 0.7277], ["O", 0.3309, 0.5361, 0.5251], ["O", 0.2425, 0.7962, 0.4764], ["Al", 0.6309, 0.7514, 0.5828], ["O", 0.8097, 0.3157, 0.7998], ["O", 0.0276, 0.3914, 0.9546], ["Ta", 0.8548, 0.8344, 0.6436], ["O", 0.6028, 0.1981, 0.6416], ["O", 0.1634, 0.3953, 0.7404], ["O", 0.8674, 0.8817, 0.9869], ["O", 0.8031, 0.4635, 0.6291], ["O", 0.2615, 0.1761, 0.4792], ["O", 0.514, 0.7999, 0.6181], ["Ta", 0.3055, 0.1608, 0.6124], ["O", 0.4694, 0.9865, 0.484]]}, "definitions": "The barrier for holes is the channel's valence edge less the insulator's, and that for electrons is the insulator's conduction edge less the channel's. By our own rule, the glass's valence edge passes over one filled level for every 20 anions, which in oxides usually puts it 0.2 to 0.7 eV under the highest, and with nitrogen can put it further. Its conduction edge passes over up to as many empty levels that are spread over fewer than ten atoms.", "run_times": ["r²SCAN and HSE06 on the channel's crystal in our DFT code (8 atoms): 40 s on 16 vCPUs (AMD EPYC).", "melt, quench and vibrations of the glass with PET-MAD, 6 runs (102 atoms): 797 to 1,451 s each on 4 vCPUs (AMD EPYC, Intel Xeon).", "r²SCAN relaxation of the glass in our DFT code, 6 runs (102 atoms): 92 to 294 s each on 16 vCPUs (AMD EPYC).", "levels of the glass in our DFT code, once with HSE06 and twice with dielectric-dependent PBE0, 6 runs (102 atoms): 207 to 438 s each on 16 vCPUs (AMD EPYC, Intel Xeon).", "melt and quench of the insulator on the channel with PET-MAD, 10 runs (220 atoms): 564 to 1,310 s each on 16 vCPUs (AMD EPYC, Intel Xeon).", "r²SCAN relaxation of the stack in our DFT code, 10 runs (220 atoms): 150 to 591 s each on 16 vCPUs (AMD EPYC, Intel Xeon)."]}